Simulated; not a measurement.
{"formula": "Ag6Zn3F14", "space_group": "P3", "property": "magnetic ground state among collinear orders", "method": {"name": "r²SCAN", "program": "dft", "known_error": "On insulators without a U in our tests, it told rightly whether a magnet has a net moment or is an antiferromagnet in 124 of 135, missed measured ordered moments by 0.4 μB on average, and gave an order to 9 of 22 that really have none. Its competing phases and elements may have used any of our builds. Put on one zero, their energies agreed within 0.13 meV per atom in nine of ten, but about one magnetic run in fifty ended in another state."}, "notes": ["The moments are spins alone, and a site's is that within a sphere whose radius is about 0.4 of its atom's shortest bond.", "A label such as Ag1 counts that element's sites, in the structure's order."], "caution": "Some of these results are doubtful; see the notes after them.", "structure": {"cell": {"a": 8.191, "c": 5.276}, "sites": [["Ag", "3d", 0.028, 0.4634, 0], ["Ag", "3d", 0.3033, 0.2124, 0.4472], ["Zn", "1a", 0, 0, 0.9923], ["Zn", "1b", "1/3", "2/3", 0.543], ["Zn", "1c", "2/3", "1/3", 0.7037], ["F", "1a", 0, 0, 0.6382], ["F", "1b", "1/3", "2/3", 0.1806], ["F", "3d", 0.0836, 0.2327, 0.1765], ["F", "3d", 0.1838, 0.7577, 0.6972], ["F", "3d", 0.4378, 0.2513, 0.9289], ["F", "3d", 0.5152, 0.1071, 0.4732]], "relaxed_in": "r²SCAN", "starting_structure": "a calculated one from the Alexandria database"}, "values": {"magnetic_order": "ferrimagnetic", "kind_of_order_is_decided_in_this_method": false, "net_moment_μB_per_formula_unit": 0.0, "site_moments_μB": {"Ag1": 0.22, "Ag2": -0.21, "F5": 0.08, "F6": -0.08}, "list_of_orders": [{"order": "spins opposed in all of the Ag1–Ag2 pairs at 3.47 Å, none of the Ag1–Ag1 pairs at 3.82 Å, none of the Ag1–Ag2 pairs at 3.87 Å, all at 4.42 Å and none at 4.74 Å", "energy_meV_per_magnetic_atom": -0.2}, {"order": "the ground state's order (spins opposed in all of the Ag1–Ag2 pairs at 3.47 Å, none of the Ag1–Ag1 pairs at 3.82 Å, all of the Ag1–Ag2 pairs at 3.87 Å, all at 4.42 Å and all at 4.74 Å)", "energy_meV_per_magnetic_atom": -0.1}, {"order": "parallel spins", "energy_meV_per_magnetic_atom": 0}]}, "ground_state": {"method": "r²SCAN", "program": "dft", "energy_above_hull_meV_per_atom": 74}, "notes_on_the_results": {"notes": ["By their coarse meshes of k-points, the list's energies can be several meV off.", "The magnetic order is undecided, since the lowest states are too close to rank with confidence. One of them has a net moment of 2.0 μB per formula unit, and the values are for another. Spins are opposed in all of the Ag1–Ag2 pairs at 3.47 Å and in all at 3.57 Å. The pairs that F bridges at over 140° are Ag–F–Ag at 4.50 Å (154°) and 4.55 Å (162°), all parallel; and Ag–F–Ag at 4.74 Å (147°), all opposed.", "No state is clearly lower than this one, of those found from 19 collinear starts. The list's distances and energies, per Ag, are from rougher runs with fewer k-points, on the structure relaxed from parallel spins. With the full k-points, and relaxed only where that promised a gain, this state lies 0.1 meV per Ag below parallel spins. Relaxing this order promised next to no gain, so its structure is the one to which the parallel start relaxed. In the rougher runs, an opposed order at −0.2 meV per Ag has a gap in r²SCAN that is 0.05 eV wider than parallel spins'. The list leaves out further states, from +0.1 up.", "In r²SCAN, a gap as narrow as this crystal's is often half the real one, or less."]}}